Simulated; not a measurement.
{"material": "amorphous Ta₆₅Ga₃₅ oxide", "family": "optical oxide films and glasses", "design": {"base": "Ta", "second": "Ga", "second_percent": 35, "third": null, "third_percent": 0, "fourth": null, "fourth_percent": 0}, "nominal_atomic_percent": {"Ga": 11.11, "O": 68.25, "Ta": 20.63}, "method": "One cell of this glass, which learned potentials quenched from the melt and DFT then relaxed. One cell's values scatter about the glass's. Springs kept the hot anions from pairing. So fast a quench leaves more disorder than a real glass has, and the composition may really crystallise or unmix. VASP then calculated the cells in r²SCAN+rVV10 at one k-point, without spin. A cell counts as relaxed if no force is over 0.15 eV/Å. A learned potential proposes how the ions follow a strain or a field, and directions in which it slides are pinned. That can leave one cell's modulus a fifth too high. The moduli are Voigt's averages, an upper bound. Neighbours are counted within 1.32 times the cation's usual distance to its three nearest anions, and their means are over the cations. The mean bond length averages each kind of bond's median. The formation energy is from the elements' crystals and molecules, whose runs had their own cutoff and k-meshes, with no correction. The electrons' responses are plain r²SCAN's. The spectrum is of independent electrons on a finer mesh, with the empty bands raised by HSE06's shift. Tauc's line is fitted where α is 30,000 to 200,000 per cm, and no gap is given where it ends well below the cells' lowest transitions. The index is at 633 nm, from ε∞ in a finite field, with that spectrum's dispersion.", "check_against_measurements": {"summary": "Against measurements on dense films and bulk glasses of oxides and oxynitrides, this method's mean error, and its root-mean-square error in a change, were: density 1% low and 5% (45 cases); Young's modulus 18% low and 21% (29 cases); index 1% high and 3% (34 cases); dielectric constant κ 3% low and 37% (76 cases); Tauc gap 13% low and 23% (31 cases, and 1 with no value). Over amorphous materials of all sorts, they were 1% high and 2% for 50 bond lengths, and 1% high and 13% for 53 coordination numbers. No formation energy or thermal conductivity was compared.", "properties": {"density": {"bar": "met", "least_change_taken_as_resolved": "12%"}, "Young's modulus": {"bar": "missed, with an error in a change of 21% (23% among films), against a bar of 11% and 64% for predicting no change", "least_change_taken_as_resolved": "26%"}, "refractive index": {"bar": "missed, with an error in a change of 4.1% among films, against a bar of 3.5% and 19% for predicting no change", "least_change_taken_as_resolved": "7%"}, "dielectric constant κ": {"bar": "missed, with an error in a change of 37% (45% among films), against a bar of 15% and 90% for predicting no change", "least_change_taken_as_resolved": "57%"}, "Tauc gap": {"bar": "missed, with an error in a change of 23%, against a bar of 9% and 39% for predicting no change", "least_change_taken_as_resolved": "26%"}, "mean bond length": {"bar": "missed, with an error in a change of 2.7% among films, against a bar of 2% and 22% for predicting no change", "least_change_taken_as_resolved": "4%"}, "mean coordination number": {"bar": "missed, with an error in a change of 13% (15% among films), against a bar of 10% and 69% for predicting no change", "least_change_taken_as_resolved": "17%"}}}, "atoms_in_the_cell": {"Ga": 11, "O": 69, "Ta": 21}, "density_g_per_cm3": 6.732, "youngs_modulus_gpa": 87.391, "mean_coordination": 5.25, "mean_bond_length_angstrom": 1.94, "formation_energy_ev_per_atom": -2.726, "static_dielectric_constant": 15.744, "refractive_index": 2.0, "tauc_gap_ev": 4.741, "bulk_modulus_gpa": 63.323, "shear_modulus_gpa": 34.406, "electronic_dielectric_constant": 3.853, "hse06_gap_between_levels_at_gamma_ev": 4.77, "failures": [], "structure_from_the_learned_potential": {"cubic_cell_side_angstrom": 11.29, "positions_angstrom": {"Ga": [[1.999, 2.308, 3.782], [3.311, 9.491, 3.944], [7.162, 0.109, 9.392], [3.581, 4.35, 1.49], [8.378, 1.633, 5.86], [1.045, 5.203, 2.74], [7.606, 2.95, 3.017], [9.995, 9.597, 11.077], [8.161, 8.281, 1.948], [7.173, 10.27, 6.435], [10.655, 2.499, 3.711]], "O": [[11.148, 9.853, 1.183], [4.61, 9.363, 10.466], [10.951, 6.1, 1.417], [8.189, 1.793, 9.478], [8.992, 0.026, 0.045], [3.959, 8.243, 2.738], [0.529, 4.948, 10.381], [10.928, 1.899, 8.871], [1.442, 6.24, 6.859], [7.49, 6.839, 6.015], [4.962, 7.0, 4.836], [2.821, 4.651, 8.704], [5.14, 5.918, 7.595], [7.974, 1.585, 1.875], [10.28, 6.937, 5.485], [1.92, 9.728, 9.244], [2.143, 5.578, 1.228], [3.709, 1.053, 9.758], [7.231, 7.409, 3.453], [6.043, 2.49, 3.72], [0.719, 11.204, 7.326], [0.304, 3.803, 7.433], [9.938, 0.875, 6.52], [4.799, 10.388, 4.51], [1.805, 6.845, 9.483], [1.832, 10.198, 3.165], [3.365, 8.271, 7.858], [7.314, 7.329, 9.344], [8.612, 8.315, 0.141], [5.971, 9.048, 6.974], [2.754, 11.126, 0.774], [4.717, 6.969, 9.956], [0.627, 2.4, 5.114], [3.381, 1.235, 3.755], [2.224, 8.096, 0.253], [9.559, 8.164, 3.172], [6.632, 4.44, 9.399], [4.316, 4.602, 11.053], [5.375, 0.277, 1.85], [2.256, 2.027, 7.429], [8.946, 2.483, 4.297], [7.598, 9.995, 2.189], [3.481, 10.958, 7.164], [4.683, 1.733, 6.075], [10.354, 6.013, 8.509], [8.187, 10.784, 7.907], [8.167, 4.474, 2.173], [6.001, 0.955, 8.201], [0.571, 1.366, 2.796], [2.388, 3.92, 3.085], [1.228, 6.533, 3.974], [10.846, 4.026, 2.719], [0.349, 0.978, 0.163], [6.244, 7.609, 1.12], [9.838, 3.024, 0.165], [2.338, 8.756, 5.445], [10.42, 10.64, 9.458], [4.871, 3.148, 8.362], [9.466, 8.57, 8.365], [8.954, 5.66, 10.946], [8.787, 9.432, 5.76], [0.252, 8.901, 6.842], [3.752, 2.51, 1.107], [4.828, 5.373, 2.431], [6.113, 1.048, 10.899], [7.697, 3.009, 6.899], [6.974, 9.996, 10.561], [7.04, 0.439, 5.35], [10.841, 7.824, 10.561]], "Ta": [[3.982, 1.393, 7.907], [9.646, 4.661, 1.056], [4.243, 0.95, 0.351], [10.132, 10.202, 7.643], [2.148, 9.685, 7.343], [5.332, 7.053, 2.9], [7.176, 0.136, 1.113], [0.392, 1.894, 7.107], [8.781, 7.795, 4.824], [0.882, 7.369, 5.578], [5.102, 0.997, 4.448], [0.984, 5.178, 8.521], [1.013, 6.644, 0.015], [4.636, 4.964, 9.308], [5.75, 7.241, 6.498], [9.29, 7.071, 9.573], [10.155, 1.401, 10.503], [1.115, 11.09, 1.704], [6.221, 8.21, 10.613], [6.868, 2.812, 8.527], [3.123, 8.358, 9.839]]}}, "structure_relaxed_by_dft": {"cubic_cell_side_angstrom": 11.183, "positions_angstrom": {"Ga": [[1.972, 2.245, 3.707], [3.291, 9.378, 3.895], [7.11, 0.108, 9.281], [3.561, 4.259, 1.522], [8.31, 1.676, 5.774], [1.035, 5.163, 2.693], [7.497, 3.028, 2.963], [9.849, 9.473, 10.969], [8.034, 8.083, 1.985], [7.108, 10.223, 6.333], [10.514, 2.463, 3.598]], "O": [[10.992, 9.669, 1.211], [4.623, 9.293, 10.455], [10.81, 6.126, 1.384], [8.167, 1.773, 9.414], [8.942, 0.016, 0.096], [3.873, 8.154, 2.636], [0.475, 4.903, 10.305], [10.869, 1.889, 8.757], [1.509, 6.159, 6.789], [7.187, 7.014, 6.105], [4.743, 7.088, 4.89], [2.786, 4.509, 8.71], [5.019, 5.88, 7.58], [7.978, 1.571, 1.958], [10.119, 6.763, 5.55], [1.924, 9.576, 9.107], [2.145, 5.537, 1.193], [3.696, 1.033, 9.633], [7.07, 7.299, 3.565], [5.92, 2.551, 3.624], [0.756, 11.093, 7.202], [0.277, 3.795, 7.298], [9.885, 0.883, 6.377], [4.826, 10.224, 4.455], [1.832, 6.78, 9.39], [1.755, 10.052, 3.192], [3.535, 8.2, 7.743], [7.205, 7.235, 9.208], [8.459, 8.15, 0.126], [5.882, 9.174, 7.091], [2.77, 10.869, 0.786], [4.675, 6.883, 9.953], [0.599, 2.404, 5.011], [3.306, 1.106, 3.701], [2.204, 8.074, 0.267], [9.399, 7.934, 3.221], [6.606, 4.431, 9.359], [4.365, 4.49, 11.029], [5.356, 0.351, 1.926], [2.268, 2.053, 7.288], [8.84, 2.626, 4.266], [7.528, 9.842, 2.163], [3.478, 10.864, 7.054], [4.663, 1.708, 5.936], [10.298, 5.969, 8.342], [8.164, 10.798, 7.771], [8.067, 4.518, 2.069], [5.993, 0.988, 8.083], [0.532, 1.307, 2.732], [2.377, 3.878, 3.074], [1.175, 6.495, 3.909], [10.756, 3.985, 2.608], [0.441, 0.895, 0.125], [6.213, 7.468, 1.19], [9.771, 2.935, 0.192], [2.317, 8.644, 5.406], [10.33, 10.539, 9.357], [4.88, 3.154, 8.245], [9.32, 8.524, 8.23], [8.878, 5.553, 10.709], [8.734, 9.378, 5.685], [0.237, 8.804, 6.763], [3.583, 2.404, 1.084], [4.792, 5.249, 2.534], [6.08, 0.987, 10.822], [7.704, 3.064, 6.836], [6.997, 9.876, 10.412], [7.007, 0.481, 5.2], [10.717, 7.775, 10.391]], "Ta": [[3.992, 1.422, 7.762], [9.573, 4.631, 0.974], [4.176, 0.874, 0.33], [10.055, 10.148, 7.518], [2.168, 9.586, 7.218], [5.224, 6.961, 2.975], [7.156, 0.149, 1.155], [0.41, 1.913, 6.97], [8.603, 7.653, 4.914], [0.814, 7.261, 5.539], [5.083, 0.96, 4.282], [1.003, 5.117, 8.441], [0.99, 6.608, 0.019], [4.628, 4.902, 9.271], [5.385, 7.395, 6.614], [9.191, 7.0, 9.393], [10.119, 1.35, 10.38], [1.087, 10.905, 1.681], [6.242, 8.113, 10.568], [6.871, 2.821, 8.452], [3.158, 8.277, 9.789]]}}, "run_times": ["melt and quench on the learned potential PET-MAD-S 1.6 (with VASP's single points, to correct its pressure), 6 runs (100 to 101 atoms): 7,829 to 10,458 s each on 4 vCPUs (AMD EPYC).", "r²SCAN+rVV10 relaxation in VASP, 6 runs (100 to 101 atoms): 872 to 2,068 s each on 16 vCPUs (AMD EPYC, Intel Xeon).", "r²SCAN response to a field in VASP, 4 runs (100 to 101 atoms): 1,751 to 4,038 s each on 16 vCPUs (AMD EPYC).", "r²SCAN+rVV10 force constants in VASP, 4 runs (100 to 101 atoms): 1,141 to 1,394 s each on 16 vCPUs (AMD EPYC, Intel Xeon).", "r²SCAN+rVV10 elastic constants in VASP, 6 runs (100 to 101 atoms): 1,912 to 2,675 s each on 16 vCPUs (AMD EPYC, Intel Xeon).", "HSE06 levels in VASP, 4 runs (100 to 101 atoms): 258 to 466 s each on 16 vCPUs (AMD EPYC, Intel Xeon).", "r²SCAN optical spectrum in VASP, 4 runs (100 to 101 atoms): 612 to 1,150 s each on 16 vCPUs (AMD EPYC, Intel Xeon).", "r²SCAN response to a field in VASP (again, by damped steps, as the Born charges had missed their sum rule) (101 atoms): 5,116 s on 16 vCPUs (AMD EPYC)."]}